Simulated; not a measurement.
{"film": "amorphous In–Ga–Zn oxide (In:Ga:Zn = 1:3:6)", "defect": "one added H", "method": "Plane-wave PAW DFT in VASP 6.6.1, with the potentials In_d, Ga_d_GW, Zn, O and H, at 450 eV, in a periodic amorphous cell of about 72 metal atoms, made self-consistent at the one k-point (¼, ¼, ¼). Each run begins with a rough one in PBEsol, which in a charged cell gives a BRMIX warning, as it starts from neutral atoms. Every run is a single point at a structure that r²SCAN relaxed in our DFT code, in a cell that a learned potential had quenched. A defect's structure is a minimum from a search about one site. It needn't be the lowest there, nor its charge the stable one. The cell has one defect for about 100 O, and a uniform background cancels any charge. Its O are matched to the perfect film's by the least movement, which also names any vacant site, and a distance from the defect is from the nearest of that site and its H. r²SCAN and LAK are meta-GGAs, and HSE06 is a screened hybrid. A quadrupole coupling, as NMR sees it, is C_Q = eQV_zz/h, where V_zz is the largest principal value in size of the electric field gradient at the nucleus, with the atoms at rest and no spin. η is that tensor's asymmetry, from 0 to 1, and near 1 the sign of C_Q means little. Q is 2.85783 for ²H, −25.58 for ¹⁷O, 772 for ¹¹⁵In, 107 for ⁷¹Ga and 122 for ⁶⁷Zn, in mb (Pyykkö, Mol. Phys. 116, 1328, 2018), the last good to 8%. The cores are frozen, so their polarisation is left out. The atoms described are any H, any hydroxyl's O, the nearest metal to any H on metal and, where electrons are trapped, the nearby metal or pair of metals whose spheres gain most s electrons in r²SCAN. Beside an H, those must also match the metals that hold the electrons in our DFT code. If that leaves no O or no metal, the most changed one is added, which is that within 4 Å whose 1s level the defect moves most, up or down. In, Ga and Zn count as bonded to O within 2.65, 2.35 and 2.5 Å, and to H within 2.45, 2.2 and 2.25, and H to O within 1.3.", "film's_making": "The film is modelled by 8 cubic, periodic and stoichiometric cells of 154 atoms, with no surface and no hydrogen of their own. A learned potential cooled each from a melt, at 10 K/ps from 1,900 to 700 K, at no pressure. r²SCAN relaxed the cells to zero pressure, though a cube keeps a shear stress of about 1 GPa, and aged them: it put a vacancy (neutral, and +2) or a proton at each O, or a hydride beside each metal atom, relaxed, undid that and relaxed again, and kept any form that was over 0.04 eV lower with no O–O or metal–metal bond. A wider search can still find lower ones. A sputtered or ALD film isn't made so, and its structure may differ.", "known_errors": "Against PySCF's r²SCAN with all electrons in 11 small molecules, the gradients at In, Ga and Zn were on average 10 to 12% too small with the usual potentials, and 2 to 4% with semicore ones, which free the next s and p shells. With either they were about 4% too small at O, and 3% too large at H. In four cells of amorphous InGaZnO₄, semicore potentials raised In's by 10%, Ga's by 9% and Zn's by 4%. No value here is corrected for that. In five defects' cells with the usual potentials, a cutoff of 600 eV or four k-points moved an element's in r²SCAN by under 1% on average. No larger cell was tried, and no second code has repeated a film.", "lab_check": "Against seven measured couplings of Zn, Ga and O in crystalline oxides and hydroxides, r²SCAN's median miss was 20%, which misses our bar of 15%, LAK's 20% and HSE06's 18%. r²SCAN's were 20 to 26% too small at three Ga, 43% at the one Zn, and up to 17% too large at three O. With semicore potentials, which we tried afterwards, its median miss was 18%. We found none at In or H, or in a film.", "series": "Quadrupole couplings: added H atoms in amorphous In–Ga–Zn oxide (In:Ga:Zn = 1:3:6)", "cell": {"name": "cell 8, site 103", "atoms_with_no_defect": "In7 Ga21 Zn42 O84", "side_Å": 12.48, "film's_density_g/cm³": 5.44}, "charge": "−1", "hydrogen_is": "H on metal", "atoms_within_4_Å_of_the_defect_or_described_below,_by_their_numbers_in_this_cell,_xyz_in_Å": "H 154: 0.00 0.00 0.00; Zn 55: -1.52 0.56 -0.41; Ga 26: 1.76 -0.53 -0.53; Zn 41: 0.24 1.56 1.40; O 86: 1.88 0.12 1.23; O 77: 0.75 -1.86 -1.34; Ga 19: -0.76 -2.28 -0.39; O 114: -1.75 1.39 1.34; O 139: -1.22 1.16 -2.14; O 103: -0.14 -2.38 1.32; O 134: -2.42 -1.29 -0.49; O 95: 2.07 1.00 -1.65; Zn 40: 0.93 -1.17 2.47; O 108: 0.53 2.92 -0.02; Zn 45: 0.56 1.07 -3.03; O 152: -0.59 -0.30 3.22; Ga 23: 2.17 2.74 -0.81; Zn 53: -2.46 0.17 2.68; O 89: 3.45 -1.42 -0.68; Ga 12: 3.40 1.07 1.69; O 117: 1.13 2.52 2.84", "about_this_form": ["This form came from a search for H on metal, which usually isn't the lowest at this charge: in r²SCAN a hydroxyl beside a metal–metal bond is often lower."], "nuclei": [{"nucleus": "²H of atom 154", "is": "an H on metal", "neighbours_(and_how_many_O_each_metal_has)": "Zn at 1.67 Å (3 O), Ga at 1.92 Å (4 O), Zn at 2.11 Å (4 O); nearest O at 2.25 and 2.41 Å", "C_Q_MHz": {"r²SCAN": 0.058, "LAK": 0.06, "HSE06": 0.06}, "η": {"r²SCAN": 0.27, "LAK": 0.27, "HSE06": 0.27}}, {"nucleus": "¹⁷O of atom 86", "is": "the most changed O within 4 Å", "neighbours_(and_how_many_O_each_metal_has)": "Ga at 1.86 Å (4 O), Ga at 1.88 Å (4 O), Zn at 2.02 Å (4 O), Zn at 2.18 Å (4 O); H at 2.25 Å", "from_the_defect_Å": 2.25, "in_the_perfect_film": "Ga at 1.86 Å (4 O), Ga at 1.90 Å (4 O), Zn at 2.05 Å (4 O), Zn at 2.10 Å (4 O)", "moved_from_there_Å": 0.23, "in_the_perfect_film_in_r²SCAN": {"C_Q_MHz": 2.5, "η": 0.76}, "C_Q_MHz": {"r²SCAN": 3.22, "LAK": 3.02, "HSE06": 3.37}, "η": {"r²SCAN": 0.37, "LAK": 0.37, "HSE06": 0.38}}, {"nucleus": "⁶⁷Zn of atom 55", "is": "the nearest metal to an H on metal", "neighbours": "O at 1.86, 1.95 and 2.05 Å; H at 1.67 Å; nearest metal Zn at 2.72 Å", "from_the_defect_Å": 1.67, "in_the_perfect_film": "O at 1.87, 1.91, 2.12 and 2.32 Å; nearest metal Ga at 2.78 Å", "moved_from_there_Å": 0.69, "in_the_perfect_film_in_r²SCAN": {"C_Q_MHz": -35.3, "η": 0.76}, "C_Q_MHz": {"r²SCAN": -24.5, "LAK": -24.4, "HSE06": -25.4}, "η": {"r²SCAN": 0.27, "LAK": 0.26, "HSE06": 0.23}}], "other_atoms_within_4_Å": {"columns": "the atom (and its neighbours), its distance from the defect in Å, C_Q in MHz in the perfect film in r²SCAN, the same here in r²SCAN, LAK and HSE06, and η here in r²SCAN", "rows": ["Ga 26 (4 O and 1 H, was 4 O) 1.92 10.6 -14.5 -14.7 -15.2 0.53", "Zn 41 (4 O and 1 H, was 4 O) 2.11 20.3 -15.6 -15.9 -16.1 0.80", "O 77 (Ga2Zn) 2.41 5.78 5.32 4.90 5.54 0.55", "Ga 19 (4 O) 2.44 -9.4 14.7 14.8 15.2 0.61", "O 114 (Zn4) 2.60 1.32 1.43 1.36 1.47 0.58", "O 139 (GaZn2) 2.73 5.14 4.71 4.33 4.93 0.27", "O 103 (Ga2Zn) 2.73 5.54 5.63 5.15 5.87 0.22", "O 134 (GaZn3) 2.78 3.54 -3.56 -3.39 3.74 1.00", "O 95 (Ga2Zn2) 2.83 -3.93 -3.65 -3.53 -3.78 0.72", "Zn 40 (4 O) 2.88 -18.4 -16.2 -16.1 -16.6 0.62", "O 108 (GaZn2) 2.97 4.18 4.30 3.98 4.47 0.65", "Zn 45 (4 O) 3.26 8.6 7.2 7.3 7.5 0.91", "O 152 (GaZn2) 3.28 -3.12 3.94 3.66 4.13 0.52", "Ga 23 (4 O) 3.59 -10.8 -9.1 -9.1 -9.6 0.83", "Zn 53 (4 O) 3.64 34.3 29.0 29.5 29.5 0.73", "O 89 (Ga2Zn) 3.79 5.15 4.72 4.44 4.86 0.60", "Ga 12 (4 O) 3.95 -17.0 16.8 16.8 17.3 0.41", "O 117 (Zn4) 3.96 1.01 1.33 1.32 1.30 0.34"]}, "run_times": ["r²SCAN ground state, with core levels and field gradients, in VASP, 2 runs (154 to 155 atoms): 494 to 593 s each on 16 vCPUs (AMD EPYC).", "LAK ground state, with core levels and field gradients, in VASP (155 atoms): 729 s on 16 vCPUs (AMD EPYC).", "HSE06 ground state, with core levels and field gradients, in VASP (155 atoms): 2,315 s on 16 vCPUs (Intel Xeon)."]}